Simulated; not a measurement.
{"formula": "Ba4Sn3O10", "space_group": "I4/mmm", "property": "point defect", "of": {"defect": "Al on Sn's site", "site": ["Sn", "2a", 0, 0, 0]}, "method": {"name": "HSE06 supercell at one k-point, with the atoms held where r²SCAN left them after a search in PBEsol, and corrected for its size", "program": "VASP 6.6.1, with our DFT code for the band gap and the permittivities, and pydefect 0.10.1 for the correction", "known_error": "Only two deep acceptors' levels were checked, which were 0.06 and 0.13 eV deeper than measured."}, "notes": ["This Al has no valence electron left to give once the defect's charge is −1, so at +1 the further holes are on the host's atoms. Only the nearest neighbours are listed, so longer bonds may be left out.", "The remaining notes are on the crystal's structure and ground state.", "The gap of an oxide of Zn, Cd, In or tetravalent Sn in r²SCAN is often half the real one."], "caution": "Some of these results are doubtful; see the notes after them.", "structure": {"cell": {"a": 4.143, "c": 29.83}, "sites": [["Ba", "4e", 0, 0, 0.2969], ["Ba", "4e", 0, 0, 0.4313], ["Sn", "2a", 0, 0, 0], ["Sn", "4e", 0, 0, 0.1387], ["O", "4c", 0, 0.5, 0], ["O", "4e", 0, 0, 0.0692], ["O", "4e", 0, 0, 0.2078], ["O", "8g", 0, 0.5, 0.1379]], "relaxed_in": "r²SCAN", "starting_structure": "a calculated one from the Alexandria database"}, "values": {"host_band_gap_eV": 3.13, "stable_charges": null, "transition_levels": [{"charges": "+2/+1", "above_valence_band_eV": null, "below_conduction_band_eV": null}, {"charges": "+1/-1", "above_valence_band_eV": null, "below_conduction_band_eV": null}]}, "ground_state": {"method": "r²SCAN", "program": "our DFT code", "energy_above_hull_meV_per_atom": 0, "magnetic_order": "none"}, "notes_on_the_results": {"notes": ["Charges from +3 to −1 were calculated, in a supercell of 85 atoms whose images lie 9.3 Å apart. There, at one mean-value k-point, away from Γ, VASP relaxed 17 defect structures with PBEsol, and then, with r²SCAN, the best at each charge that the defect held. A relaxation stops, often at its first step in the second functional, once it is predicted to gain under 4 meV more in the first or 8 meV in the second, and that gain is counted. One that runs out of steps may have up to 50 meV left. The size correction (after Kumagai and Oba) uses a static permittivity of 14.9 to 18.6 by axis. Of two sites it is on the one that is lowest at a charge of −1, by 0.07 eV in PBEsol. Its other charges were started only there, and on another site its levels may differ.", "VASP then ran HSE06 on five of the defect's structures and on the perfect cell, with the atoms held. Those are the states that were stable in r²SCAN or might become so, and the hybrid hasn't tested any other charge. The valence-band top is the perfect cell's highest level, moved by r²SCAN's step from its k-point to the true top, and the gap of 3.1 eV is HSE06's by our DFT code. These values leave out spin–orbit coupling, which hardly changes the ground state's gap.", "The study in r²SCAN has these doubts. The closed shell at a charge of +1 came out unstable beside a stable open one, from whose structure it wasn't started. So a lower form or spin of it may have been missed, and its energy and levels aren't settled. The hybrid ran only on its structures, so a level beside a charge of +1 isn't settled here either.", "As the Fermi level rises through the gap, the defect's charge seems to go from +2 to +1, then −1. (+2/+1) isn't settled, and came out 0.27 eV above the valence-band top and 2.86 eV below the conduction-band bottom. (+1/−1) isn't settled, and came out 0.83 eV above the valence-band top and 2.30 eV below the conduction-band bottom. It takes more than one electron at once (negative U), and there the charge 0 lies 0.12 eV higher.", "Counting from the valence-band top, the study from r²SCAN's energies, in the same gap, has (+2/0) at 0.62 eV; (0/−1) at 1.05 eV. Not all of that study's levels are settled.", "At a charge of −1, it has 6 O at 1.97 to 2.01 Å, where Sn had 6 O at 2.07 Å. At a charge of +1, it has 6 O at 1.83 to 2.04 Å, where Sn had 6 O at 2.07 Å, and lies 0.3 Å off the site, and 2 O atoms have moved 0.7 Å towards the defect's site, and two O have formed a bond of 1.56 Å. At a charge of +2, with one unpaired electron and 70% of the atoms' spin on four O, it has 6 O at 1.82 to 2.00 Å, where Sn had 6 O at 2.07 Å, and lies 0.3 Å off the site, and 2 O atoms have moved 0.7 to 0.8 Å towards the defect's site, and two O have formed a bond of 1.52 Å.", "At a charge of +2, HSE06 leaves a force of 1.2 eV/Å, net of any in the perfect cell, on an atom, so that state might gain up to some tenths of an eV by relaxing.", "That near the valence-band top, and at so high a charge, (+2/+1) may not lie in the gap at all, given the error of the correction for the cell's size.", "HSE06 often makes so wide a gap too narrow, by a few tenths of an eV or, in the widest, by over 2 eV, so levels may lie further from one edge or both than is given, and one just inside the true gap may be missed."]}, "run_times": {"this_property": ["Our DFT code, r²SCAN single point (17 atoms, 49 k-points): 8 s on 4 vCPUs (AMD EPYC).", "Our DFT code, HSE06 single point with band energies (17 atoms, 49 k-points, bands at 2 k-points): 71 s on 16 vCPUs (AMD EPYC).", "Our DFT code, r²SCAN single point with band energies (17 atoms, 81 k-points, bands at 4 k-points): 13 s on 4 vCPUs (AMD EPYC).", "Our DFT code, r²SCAN DFPT Γ-point phonons, permittivity and Born charges with their ground state (17 atoms, 81 k-points, further k-points of its own for the field's response): 46 s on 16 vCPUs (AMD EPYC).", "pydefect, finite-size charge corrections, 28 runs: 2 to 5 s each on 4 vCPUs (AMD EPYC), summing to 68 s.", "Its runs, timed or not, include those on the perfect crystal, and the semilocal search for the defect's structures."]}}